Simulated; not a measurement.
{"formula": "PdAlCrO6", "space_group": "P4_2nm", "property": "band gap", "method": {"name": "HSE06, without phonons or spin–orbit coupling", "program": "dft", "known_error": "In our tests on 44 magnetic insulators of 3d metals, HSE06 missed the measured gap, mostly an edge of absorption, by 0.7 eV on average, and was usually too wide."}, "notes": ["HSE06 can hold up moments and open a false gap in a compound that is really a metal, as many with one d electron or a mixed valence are.", "The remaining notes are on the crystal's structure and ground state.", "r²SCAN can choose the wrong magnetic order, or give one to a crystal that really has none."], "values": {"band_gap_eV": 0.9, "gap_type": "direct", "valence_top_at": "M", "conduction_bottom_at": "M", "least_direct_gap_eV": 0.9}, "structure": {"cell": {"a": 4.425, "c": 8.781}, "sites": [["Pd", "2a", 0, 0, 0], ["Al", "2a", 0, 0, 0.3319], ["Cr", "2a", 0, 0, 0.6645], ["O", "4c", 0.1863, 0.1863, 0.5001], ["O", "4c", 0.2014, 0.2014, 0.1737], ["O", "4c", 0.1974, 0.1974, 0.8233]], "relaxed_in": "r²SCAN", "starting_structure": "a calculated one from the Alexandria database"}, "ground_state": {"method": "r²SCAN", "program": "dft", "energy_above_hull_meV_per_atom": 51, "band_gap_eV": 0.11, "magnetic_order": "antiferromagnetic"}, "run_times": {"this_property": ["HSE06 single point with band energies, 2 runs (18 atoms, 75 k-points, bands at 5 k-points, spin-polarised): 69 to 90 s each on 16 vCPUs (AMD EPYC).", "PBEsol+U single point, 6 runs (18 atoms, 18 k-points, spin-polarised): 9 to 14 s each on 4 vCPUs (AMD EPYC), summing to 71 s.", "PBEsol+U search for the lowest filling of the orbitals (18 atoms, 18 k-points, spin-polarised, light settings): 37 s on 4 vCPUs (AMD EPYC).", "HSE06 single point with band energies (18 atoms, 75 k-points, bands at 5 k-points, spin-polarised): 3.4 min on 16 vCPUs (AMD EPYC).", "Together these used 1.7 vCPU-hours."]}}